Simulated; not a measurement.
{"formula": "Ba2RhPd3As4", "space_group": "P-4m2", "property": "optical response and colour of a metal", "method": {"name": "r²SCAN", "program": "dft", "known_error": "In our tests on 21 metals, its reflectance near 633 nm missed the measured one by 4 percentage points in the median, but by 19 to 28 in copper, TiN and AuAl₂, and in an earlier test by 38 in VN."}, "notes": ["The spectrum is that of independent particles, without local fields or spin–orbit coupling. The free electrons' damping isn't calculated, but taken as 0.1 eV. The transitions between bands are smeared by 0.1 eV, and their lifetimes, which would smooth peaks and dips, are left out.", "A reflectance is a flat surface's at normal incidence, and the colour is that of its mirror reflection in daylight. They and ε are means over polarisations. The film is free-standing and has that mean ε, and the sunlight is AM1.5G. The sphere is far smaller than the wavelength, and a value for a range is a mean over photon energy. The dip is the lowest clear local minimum from 390 to 750 nm, and its place is only rough.", "The lowest plasmon is taken as the first energy at which ε₁ rises through zero with an ε₂ under 2, or under 5 if that zero is sharp. The strongest peak of energy loss can lie far higher. Over 8 eV ε₁ often grazes zero, so the plasmon can be many eV wide, and another zero could have counted. Its energy hasn't been tested against measurement."], "structure": {"cell": {"a": 4.543, "c": 10.171}, "sites": [["Ba", "2g", 0, 0.5, 0.2552], ["Rh", "1a", 0, 0, 0], ["Pd", "1b", 0.5, 0.5, 0], ["Pd", "2g", 0, 0.5, 0.6144], ["As", "1c", 0.5, 0.5, 0.5], ["As", "1d", 0, 0, 0.5], ["As", "2g", 0, 0.5, 0.8836]], "relaxed_in": "r²SCAN", "starting_structure": "a calculated one from the Alexandria database"}, "values": {"unscreened_plasma_energy_of_free_electrons_eV": 4.16, "least_unscreened_plasma_energy_over_polarisations_eV": 1.18, "polarisation_of_plasmon_and_onset": "across c", "lowest_plasmon_eV": 12.77, "interband_onset_eV": null, "reflectance_percent": {"450 nm": 27, "550 nm": 42, "633 nm": 50, "650 nm": 52}, "permittivity_at_633_nm": {"ε1": -3.3, "ε2": 8.7}, "dip_in_reflectance": {"wavelength_nm": 440, "reflectance_percent": 27}, "interband_ε2": {"0.5 eV": 36, "0.75 eV": 29, "1 eV": 25, "1.25 eV": 25, "1.5 eV": 15, "2 eV": 8.2, "3 eV": 7.2, "5 eV": 7.8}, "plasmonic_quality_−ε1/ε2_at_633_nm": 0.38, "colour_CIELAB": {"L*": 71, "a*": 1, "b*": 17, "C*": 17}, "sunlight_absorbed_by_an_opaque_piece_percent": 45, "daylight_through_a_10_nm_film_percent": 48, "width_of_hyperbolic_range_eV": 0.03, "absorption_of_a_small_sphere_in_water_um2_per_um3": {"400 to 700 nm": 26, "700 to 1350 nm": 7.4}, "mean_interband_ε2_from_800_to_2500_nm": 25}, "ground_state": {"method": "r²SCAN", "program": "dft", "energy_above_hull_meV_per_atom": 58, "magnetic_order": "none"}, "notes_on_the_results": {"notes": ["The free electrons' plasma energy is 4.16 eV (5.0 across c and 1.2 along c). The plasmon is given for light polarised across c, where the crystal conducts best. That polarisation's ε₁ first rises through zero at 2.52 eV, but with an ε₂ of 5.9 that is too damped to count as a plasmon. The lowest zero that is sharp, or has little loss, is the plasmon at 12.77 eV.", "Up to 8 eV, the mean ε₂ of the transitions between bands has local peaks of 7.9 at 3.2 eV, 7.9 at 5.1 eV and 6.9 at 7.4 eV. For light polarised across c, the ε₂ of the transitions between bands is already over 1 at 0.3 eV, the lowest energy that is looked at, so no onset is given. A clear window, in which it stays under 1 just above the plasmon, is looked for only where the plasmon lies under 5 eV.", "At 633 nm, depending on the polarisation, it reflects 52% across c and 45% along c, a contrast of 7 points.", "Between 0.5 and 5 eV, a small sphere of it in water absorbs with its most prominent peak at 2.52 eV, where its cross-section for each volume is 32 μm² per μm³ and ε is 0.02 + 5.9i for the polarisation that absorbs most. By 5 eV that cross-section has risen further, to 43. The sphere's plasmon needs ε₁ near −3.5 and a small ε₂.", "From 0.3 eV, the lowest energy that is looked at, to 1.25 eV, ε₁ is negative for one polarisation and positive for another, and that is the widest of several such stretches. But to count as hyperbolic it has to be larger in size than ε₂ in both, and no such range is 0.05 eV wide. Within that stretch it comes nearest at 0.31 eV, where ε is −249 + 137i across c and 42 + 40i along c."]}, "run_times": {"this_property": ["r²SCAN single point with independent-particle optics (10 atoms, 294 k-points, 147-point k-mesh for the optics, 168 bands, k·p interpolation between the k-points): 85 s on 4 vCPUs (AMD EPYC)."]}}